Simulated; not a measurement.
{"formula": "YMgAl", "space_group": "P-62m", "property": "shifts of the vibrations at Γ with pressure", "method": {"name": "harmonic modes at Γ, from force constants by perturbation theory in r²SCAN, in cells with 2% less and more volume, with the shape and atoms relaxed", "program": "The DFT code, with our own scripts for the modes and their slopes", "known_error": "In our only test on a metal, Sb, the slope was nearly twice the measured one, while in 14 insulators without moments, half of 62 measured slopes, all under 10 cm⁻¹ per GPa, were met within 0.4."}, "notes": ["A Grüneisen parameter is −d ln ν/d ln V, and a slope is that times the frequency over the bulk modulus, both at zero pressure and 0 K.", "In our tests, two codes' Grüneisen parameters differed by up to 0.15 for lines above 170 cm⁻¹, and mostly by up to 0.4 for those from 90 to 150, and none under 90 was compared. For a line near 90 cm⁻¹ that pressure softens fast, they were −5.9 and −4.4.", "In our tests on 20 non-magnetic metals in r²SCAN, 1.5 times the k-points along each axis changed the highest line's Grüneisen parameter by 3% or less in 18, and by 10 and 14% in the other two.", "The k-points can move a metal's low modes far: in our tests a denser mesh raised one by half in one metal, and made a large imaginary one real in another."], "caution": "Some of these results are doubtful; see the notes after them.", "values": {"highest_mode_slope_cm-1_per_GPa": 8.0, "highest_mode_gruneisen_parameter": 1.56, "least_gruneisen_parameter_of_modes_from_50_cm-1": 1.0, "modes": [{"frequency_cm-1": 104, "symmetry": "A1′", "allowed_in": "Raman", "gruneisen_parameter": 1.3, "slope_cm-1_per_GPa": 2.3, "kinetic_energy_and_motion": "Y 99%"}, {"frequency_cm-1": 126, "symmetry": "E′", "allowed_in": "Raman and infrared", "gruneisen_parameter": 1.1, "slope_cm-1_per_GPa": 2.3, "kinetic_energy_and_motion": "Y 91%"}, {"frequency_cm-1": 129, "symmetry": "E″", "allowed_in": "Raman", "gruneisen_parameter": 1.6, "slope_cm-1_per_GPa": 3.3, "kinetic_energy_and_motion": "Y 99%"}, {"frequency_cm-1": 142, "symmetry": "A2′", "allowed_in": "neither Raman nor infrared", "gruneisen_parameter": 1.4, "slope_cm-1_per_GPa": 3.4, "kinetic_energy_and_motion": "Y 83%, Mg 17%"}, {"frequency_cm-1": 163, "symmetry": "A2″", "allowed_in": "infrared", "gruneisen_parameter": 1.0, "slope_cm-1_per_GPa": 2.8, "kinetic_energy_and_motion": "Mg 48%, Al 34%, Y 19%"}, {"frequency_cm-1": 170, "symmetry": "E′", "allowed_in": "Raman and infrared", "gruneisen_parameter": 1.61, "slope_cm-1_per_GPa": 4.5, "kinetic_energy_and_motion": "Mg 41%, Y 35%, Al 24%"}, {"frequency_cm-1": 192, "symmetry": "E′", "allowed_in": "Raman and infrared", "gruneisen_parameter": 1.03, "slope_cm-1_per_GPa": 3.3, "kinetic_energy_and_motion": "Al 56%, Mg 41%"}, {"frequency_cm-1": 193, "symmetry": "A2′", "allowed_in": "neither Raman nor infrared", "gruneisen_parameter": 1.27, "slope_cm-1_per_GPa": 4.1, "kinetic_energy_and_motion": "Mg 83%, Y 17%"}, {"frequency_cm-1": 215, "symmetry": "E″", "allowed_in": "Raman", "gruneisen_parameter": 1.38, "slope_cm-1_per_GPa": 5.0, "kinetic_energy_and_motion": "Mg 99%"}, {"frequency_cm-1": 225, "symmetry": "E′", "allowed_in": "Raman and infrared", "gruneisen_parameter": 1.34, "slope_cm-1_per_GPa": 5.0, "kinetic_energy_and_motion": "Al 82%"}, {"frequency_cm-1": 225, "symmetry": "A1″", "allowed_in": "neither Raman nor infrared", "gruneisen_parameter": 1.53, "slope_cm-1_per_GPa": 5.7, "kinetic_energy_and_motion": "Al 100%"}, {"frequency_cm-1": 237, "symmetry": "A2″", "allowed_in": "infrared", "gruneisen_parameter": 1.71, "slope_cm-1_per_GPa": 6.7, "kinetic_energy_and_motion": "Al 82%, Y 17%"}, {"frequency_cm-1": 276, "symmetry": "E′", "allowed_in": "Raman and infrared", "gruneisen_parameter": 1.4, "slope_cm-1_per_GPa": 6.4, "kinetic_energy_and_motion": "Al 66%, Mg 32%"}, {"frequency_cm-1": 292, "symmetry": "E′", "allowed_in": "Raman and infrared", "gruneisen_parameter": 1.46, "slope_cm-1_per_GPa": 7.1, "kinetic_energy_and_motion": "Mg 52%, Al 47%"}, {"frequency_cm-1": 293, "symmetry": "A1′", "allowed_in": "Raman", "gruneisen_parameter": 1.45, "slope_cm-1_per_GPa": 7.1, "kinetic_energy_and_motion": "Mg 99%"}, {"frequency_cm-1": 307, "symmetry": "A2″", "allowed_in": "infrared", "gruneisen_parameter": 1.56, "slope_cm-1_per_GPa": 8.0, "kinetic_energy_and_motion": "Al 65%, Mg 35%"}], "bulk_modulus_GPa": 60, "percent_change_of_axes_for_1_percent_of_volume": {"a": 0.35, "c": 0.31}}, "structure": {"cell": {"a": 7.361, "c": 4.551}, "sites": [["Y", "3f", 0.4332, 0, 0], ["Mg", "3g", 0.7591, 0, 0.5], ["Al", "1a", 0, 0, 0], ["Al", "2d", "1/3", "2/3", 0.5]], "relaxed_in": "r²SCAN", "starting_structure": "a calculated one from the Materials Project"}, "ground_state": {"method": "r²SCAN", "program": "dft", "energy_above_hull_meV_per_atom": 0, "magnetic_order": "none"}, "notes_on_the_results": {"notes": ["If it's really a metal, free electrons largely hide the infrared lines.", "A separate calculation of its harmonic spectrum, by frozen waves, found no imaginary mode at its own wavevectors.", "The remaining notes are on the crystal's structure and ground state.", "Learned potentials relaxed some other structures of this formula and put them higher, and DFT didn't calculate them, so one may still be lower."]}, "run_times": {"this_property": ["r²SCAN relaxation in a fixed cell, 5 runs (9 atoms, 539 k-points): from 7 s (1 step) to 16 s (4 steps) on 16 vCPUs (AMD EPYC), summing to 59 s.", "r²SCAN DFPT Γ-point phonons with their ground state, 3 runs (9 atoms, 539 k-points): 4.5 to 5.0 min each on 16 vCPUs (AMD EPYC), summing to 14 min.", "Together these used 4.1 vCPU-hours."]}}